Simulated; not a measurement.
{"formula": "ZrW2O8", "space_group": "P2_13", "property": "relaxed structure and ground state", "method": {"name": "r²SCAN+D3", "program": "dft", "in_general": "The crystal is relaxed with density functional theory in a plane-wave PAW code, using r²SCAN+D3, with spin. That is r²SCAN, a meta-GGA functional, with the D3(BJ) correction for dispersion forces. DFT starts from a learned potential's guess (PET-MAD or PET-OMat) where that lies near the starting structure, and from the starting structure too where the guess goes far. A few collinear magnetic orders are tried wherever a moment survives, and the relaxation keeps the starting symmetry unless such an order lowers it. All this is at 0 K, for perfectly ordered crystals, without zero-point energy, spin–orbit coupling or a Hubbard U. D3 adds an attraction between pairs of atoms, whose strength goes by their elements and their numbers of neighbours. It is used with Becke–Johnson damping and without its three-body term. D4 has one, but its pair terms differ too, since they depend on charges and have other fitted numbers. In the binding between layers, chains or molecules, that difference outweighed the triples in about half of 38 crystals that we compared. For some elements the pairs' strength can change abruptly with the number of neighbours, which put steps of up to 75 meV per atom in the energies of their measured crystals as we scaled the cells. Such steps turned up with Cr, Mn, Fe, Co, Ni, Ge, Mo, Tc, Ru, Pd, In, Sn, W, Re, Tl and Pb, though seldom with some of them."}, "notes": ["The dispersion term of r²SCAN+D3 can change abruptly with an atom's number of neighbours. As we scaled measured crystals' cells, this put steps of up to 8 meV per atom in the energies of some with W. We didn't check this crystal or its elements' references for such a step. One could make its cell and energy wrong."], "caution": "Some of these results are doubtful; see the notes after them.", "values": {"volume_Å3_per_atom": 17.64, "density_g_per_cm3": 5.02, "formation_energy_eV_per_atom": -2.642, "band_gap_eV": 4.18, "least_direct_gap_eV": 4.25, "magnetic_order": "none"}, "structure": {"cell": {"a": 9.19}, "sites": [["Zr", "4a", 0.2515, 0.2515, 0.2515], ["W", "4a", 0.5912, 0.5912, 0.5912], ["W", "4a", 0.8498, 0.8498, 0.8498], ["O", "4a", 0.4836, 0.4836, 0.4836], ["O", "4a", 0.7409, 0.7409, 0.7409], ["O", "12b", 0.0364, 0.8067, 0.8167], ["O", "12b", 0.0438, 0.3029, 0.188]], "relaxed_in": "r²SCAN+D3", "starting_structure": "a measured one from the Crystallography Open Database", "before_relaxation": {"space_group": "P2_13", "cell": {"a": 9.155}, "sites": [["Zr", "4a", 0.2515, 0.2515, 0.2515], ["W", "4a", 0.5913, 0.5913, 0.5913], ["W", "4a", 0.8509, 0.8509, 0.8509], ["O", "4a", 0.4833, 0.4833, 0.4833], ["O", "4a", 0.7414, 0.7414, 0.7414], ["O", "12b", 0.0381, 0.8058, 0.82], ["O", "12b", 0.0427, 0.3026, 0.1883]]}}, "measured": ["Measured at an unlisted temperature: a = 9.155 Å (Acta Crystallographica C 51, 2210, 1995; COD 1000396). The relaxed volume is 1.1% larger. In the measured cell, the relaxed fractional coordinates put every atom within 0.04 Å of its measured place."], "notes_on_the_results": {"notes": ["Relaxed ZrW₂O₈: space group P2_13, 44 atoms in the primitive cell, 17.64 Å³ per atom, 5.02 g/cm³", "Neighbours: Zr has 6 O (3 at 2.05 and 3 at 2.11 Å) [ZrO₆ octahedron]. W1 has 5 O (1 at 1.71, 3 at 1.81 and 1 at 2.38 Å). W2 has 4 O (1 at 1.73 and 3 at 1.79 Å) [WO₄ tetrahedron]. O1 has 1 W at 1.71 Å. O2 has 2 W at 1.73 and 2.38 Å (180° apart). O3 and O4 have 1 W at 1.79 to 1.81 Å and 1 Zr at 2.05 to 2.11 Å (W–O–Zr 154 to 173°). The shortest Zr–W distance is 3.77 Å.", "Formation energy: −2.642 eV per atom, from ω-Zr (space group P6/mmm; r²SCAN+D3 puts this form 16 meV per atom lower than hcp Zr), bcc W (space group Im-3m) and O₂ molecules.", "D3's coefficients for W aren't steady in this crystal. As its lengths go from 85% to 102%, their change moves D3's energy by 13.7 meV per atom, by the program s-dftd3. In our tests of HSE06+D3, crystals in which it moved by over 8 meV per atom typically came out 2% larger in volume than in r²SCAN+rVV10, and others 3% smaller. So this cell and its energy may be false.", "Magnetism: no moments survive from a start with parallel spins.", "Band gap (r²SCAN+D3): 4.18 eV, indirect, from R to a point near k = (0.43, 0, 0). The least direct gap is 4.25 eV, at a point near k = (0.43, 0, 0). Here k is in the reciprocal axes of the conventional cell."], "on_the_method": {"caveats": ["D3's coefficients for W aren't steady in this crystal. As its lengths go from 85% to 102%, their change moves D3's energy by 13.7 meV per atom, by the program s-dftd3. In our tests of HSE06+D3, crystals in which it moved by over 8 meV per atom typically came out 2% larger in volume than in r²SCAN+rVV10, and others 3% smaller. So this cell and its energy may be false.", "D3's coefficients change steeply with this crystal's size, which may have given it a false cell, energy, modulus or magnetic order."]}}, "run_times": {"this_calculation": ["The learned potential PET-MAD, first guess at the structure, which DFT may not use (44 atoms): 13 s on 4 vCPUs (Intel Xeon).", "r²SCAN+D3 single point, 2 runs (44 atoms): 13 s (3×3×3 k-mesh, spin-polarised) and 27 s (54 k-points) on 16 vCPUs.", "r²SCAN+D3 relaxation (44 atoms, 3×3×3 k-mesh, 6 steps): 15 s on 16 vCPUs (AMD EPYC).", "r²SCAN+D3 single point with band energies, 3 runs (44 atoms, 3×3×3 k-mesh): from 25 s (bands at 23 k-points) to 45 s (bands at 34 k-points) on 16 vCPUs, summing to 1.7 min.", "s-dftd3, D3 dispersion energies at several volumes (44 atoms): 1 s on 4 vCPUs (Intel Xeon).", "Together these used 43 vCPU-minutes."]}}